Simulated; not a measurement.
{"formula": "CaNi5Si2", "space_group": "Immm", "property": "surface energy and work function", "of": {"face": "(0 1 1)", "terminations": ["Ca, with Ni at 0.86 Å beneath it as cut", "Ni, with Si at 0.51 Å beneath it as cut"]}, "method": {"name": "r²SCAN on a slab", "program": "dft", "known_error": "In our r²SCAN tests, work functions were 0.2 eV too low on average and up to 0.7 (37 faces of 16 crystals), and five elements' mean surface energies within 21% of measurement; compounds' are untested."}, "notes": ["The slab has no spin, so any moment that Ni would take up at the face is left out.", "The surface stress is rough: in our test on one face of a metal, it went from 0.8 to 1.9 N/m with the mesh and the thickness.", "The cut breaks 25.1 Ca–Ni (3.04 to 3.26 Å), 10.0 Ca–Si (2.94 Å), 10.0 Ni–Ni (2.66 Å) and 10.0 Ni–Si (2.26 Å) bonds per nm², for the two new faces together.", "The slab's two sides differ, so its energy and stress are their means, and any pair of numbers is in the order of the terminations.", "The slab is bare and stoichiometric. A learned potential (PET-OMat) chose its cut and starting positions, from which r²SCAN relaxed it, with its middle held. A reconstruction may have been missed, and no other thickness was tried."], "structure": {"cell": {"a": 3.55, "b": 6.529, "c": 9.133}, "sites": [["Ca", "2a", 0, 0, 0], ["Ni", "2d", 0.5, 0, 0.5], ["Ni", "8l", 0, 0.1876, 0.3489], ["Si", "4j", 0.5, 0, 0.257]], "relaxed_in": "r²SCAN", "starting_structure": "a calculated one from the Alexandria database", "slab": {"atoms": 24, "thickness_A": 15.9, "surface_cell": {"a": 3.55, "b": 5.89, "gamma": 72.5}}}, "values": {"mean_surface_energy_J_per_m2": 1.83, "work_function_eV": [2.62, 4.47], "mean_tensile_surface_stress_averaged_over_directions_N_per_m": 1.1, "outer_atoms_move_out_from_slab_middle_A": [{"Ca": -0.16}, {"Ni": -0.25}]}, "ground_state": {"method": "r²SCAN", "program": "dft", "energy_above_hull_meV_per_atom": 34, "magnetic_order": "none"}, "notes_on_the_results": {"notes": ["Another cut of this face gives 1.78 J/m²."]}, "run_times": {"this_property": ["The learned potential PET-OMat, first guess at the structure, which DFT may not use (8 atoms): 9 s on 4 vCPUs (Intel Xeon).", "The learned potential PET-OMat, screening and relaxations of candidate slabs, 3 runs (at most 112 atoms): from 33 s (1 face) to 3.2 min (13 faces) on 16 vCPUs (AMD EPYC), summing to 4.5 min.", "r²SCAN relaxation in a fixed cell, 4 runs (cell with vacuum): from 31 s (48 atoms, 24 k-points, 5 steps) to 89 s (24 atoms, 121 k-points, 4 steps) on 16 vCPUs, summing to 3.7 min.", "r²SCAN single point, 8 runs: from 15 s (8 atoms, 2,349 k-points) to 2.4 min (48 atoms, 80 k-points, cell with vacuum) on 16 vCPUs, summing to 9.5 min.", "Together these used 4.7 vCPU-hours.", "These runs were for 4 cuts of its faces together."]}}